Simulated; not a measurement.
{"formula": "AgCuS", "space_group": "Cmcm", "property": "effective masses", "method": {"name": "r²SCAN without spin–orbit coupling or phonons, as the bare bands' conductivity masses, averaged over each edge's carriers at 300 K", "program": "The DFT code and BoltzTraP2 26.3.1"}, "notes": ["A carrier's mass is the harmonic mean over directions.", "The distance to the next band is the least at one k-point, among the states within 0.1 eV of the edge.", "Coordinates of k are in the reciprocal axes of the conventional cell.", "The remaining notes are on the crystal's structure and ground state.", "r²SCAN puts Cu's and Ag's filled d levels too high, so such a compound's gap is typically 0.6 to 1.1 eV too narrow, and can close."], "caution": "Some of these results are doubtful; see the notes after them.", "values": {"electron_mass_mₑ": 0.67, "electron_masses_by_direction_mₑ": {"along c": 0.55, "along b": 0.56, "along a": 1.1}, "electron_density_of_states_mass_mₑ": 1.0, "effective_density_of_conduction_states_at_300_K_per_cm3": 2.6e+19, "conduction_bottom_at": "near k = (0, 0.07, 0)", "distance_to_the_next_conduction_band_eV": 0.92, "hole_mass_mₑ": 0.52, "hole_masses_by_direction_mₑ": {"along a": 0.24, "along b": 0.81, "along c": 2.5}, "hole_density_of_states_mass_mₑ": 0.74, "effective_density_of_valence_states_at_300_K_per_cm3": 1.6e+19, "valence_top_at": "Γ", "distance_to_the_next_valence_band_eV": 0.19}, "structure": {"cell": {"a": 3.93, "b": 6.766, "c": 8.273}, "sites": [["Ag", "4a", 0, 0, 0], ["Cu", "4c", 0, 0.4709, 0.25], ["S", "4c", 0, 0.8071, 0.25]], "relaxed_in": "r²SCAN", "starting_structure": "a measured one from the Crystallography Open Database"}, "ground_state": {"method": "r²SCAN", "program": "dft", "energy_above_hull_meV_per_atom": 17, "magnetic_order": "none"}, "notes_on_the_results": {"notes": ["The gap of these bands, 0.40 eV, is well under HSE06's with spin–orbit coupling, 1.02, so a light band's mass is probably too light."], "on_the_method": {"known_error": "These bands' gap is far from HSE06's, which our tests don't cover, and a light band's mass can then be off by a factor of two or more."}}, "run_times": {"this_property": ["r²SCAN single point with band energies, 6 runs (6 atoms, 216 k-points): from 7 s (bands at 1 k-point) to 19 s (bands at 320 k-points) on 4 vCPUs (AMD EPYC), summing to 87 s.", "BoltzTraP2, band interpolation and Boltzmann transport (6 atoms, 5 bands, 599 irreducible k-points): 8 s on 4 vCPUs (Intel Xeon).", "Together these used 6.3 vCPU-minutes."]}}